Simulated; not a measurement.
{"formula": "AgMg2InSe4", "space_group": "Cm", "property": "Bader charges", "method": {"name": "r²SCAN+rVV10, with Bader's analysis of the density", "program": "our DFT code", "known_error": "In our tests on over 100 crystals, our DFT code's and VASP's mean charges of an element differed by 0.01 e in the median, and by about 0.3 e at most, in perchlorates, where our DFT code's match a calculation with all the electrons."}, "notes": ["Sites are numbered by element in the order of the structure's list, and are given only where an element's atoms differ by 0.05 e or more.", "A Bader charge is not an oxidation state: in a salt it's usually smaller, and in an alloy it also counts how the atoms share the space.", "Our own script averages the atoms' charges, and gives any maximum of the density on a bond between two like atoms of a non-metal or metalloid to those atoms.", "The remaining notes are on the crystal's structure and ground state.", "r²SCAN+rVV10 puts Cu's and Ag's filled d levels too high, so such a compound's gap is typically 0.6 to 1.1 eV too narrow, and can close."], "values": {"mean_charges_e": {"Ag": 0.31, "Mg": 1.65, "In": 1.16, "Se": -1.19}, "charges_of_unlike_sites_e": {"Se1": -1.47, "Se2": -0.94, "Se3": -1.39, "Se4": -0.98}, "mean_basin_volumes_Å3": {"Ag": 23.8, "Mg": 6.9, "In": 20.7, "Se": 38.9}}, "structure": {"cell": {"a": 15.444, "b": 4.238, "c": 7.34, "beta": 117.11}, "sites": [["Ag", "2a", 0, 0, 0], ["Mg", "2a", 0.2277, 0, 0.5757], ["Mg", "2a", 0.7388, 0, 0.0929], ["In", "2a", 0.4761, 0, 0.52], ["Se", "2a", 0.1876, 0, 0.2022], ["Se", "2a", 0.413, 0, 0.7843], ["Se", "2a", 0.6687, 0, 0.6945], ["Se", "2a", 0.9296, 0, 0.2799]], "relaxed_in": "r²SCAN+rVV10", "starting_structure": "a calculated one, made by putting other elements into a structure from the Materials Project or the Crystallography Open Database and relaxing it with the learned potential PET-OMat"}, "ground_state": {"method": "r²SCAN+rVV10", "program": "our DFT code", "energy_above_hull_meV_per_atom": 36, "magnetic_order": "none"}, "run_times": {"this_property": ["Our DFT code, r²SCAN+rVV10 single point with Bader charges (8 atoms, 200 k-points): 66 s on 4 vCPUs (Intel Xeon)."]}}